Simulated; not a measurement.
{"formula": "In2SbP", "space_group": "I-42d", "property": "dielectric response", "method": {"name": "r²SCAN perturbation theory for the field, and r²SCAN+rVV10 finite displacements for the vibrations, at 0 K", "program": "dft", "known_error": "In our tests against measurements, in r²SCAN, electronic permittivities of main-group and closed-shell compounds were typically 4% too high (65 crystals), and static ones under 20 were 4% off (85, mostly measured at room temperature)."}, "notes": ["In our tests on crystals that have gaps under 1.5 eV and no Pb or Bi, the electronic permittivity was up to 40% off.", "The indices and the reflectance, at normal incidence, hold well below the gap and above the vibrations, and the polarisability is by Clausius and Mossotti's relation. A single permittivity is a mean over directions, and the single index and the reflectance follow from the mean electronic permittivity. The principal indices are listed lowest first, and the birefringence is their spread.", "Tensors have x along a and y in the plane of a and b, and a Born tensor is that of the atom at its site's listed position, with a row for each direction of the field.", "The listed frequencies are harmonic, at Γ and transverse, with each degenerate set given once. Stability away from Γ wasn't calculated.", "The static permittivity is for a cell that keeps its shape, so it leaves out any part from a piezoelectric strain.", "The values leave out spin–orbit coupling.", "The remaining notes are on the crystal's structure and ground state.", "With spin–orbit coupling a gap in r²SCAN+rVV10 is usually too narrow, so it needn't be nearer the real one than the gap without."], "caution": "Some of these results are doubtful; see the notes after them.", "values": {"static_permittivity": 15.1, "electronic_permittivity": 12.4, "ionic_permittivity": 2.72, "refractive_index": 3.53, "principal_refractive_indices": [3.515, 3.515, 3.548], "birefringence": 0.033, "reflectance_below_the_gap": 0.311, "electronic_polarisability_Å3_per_formula_unit": 22.5, "static_permittivity_tensor": [[15.1, 0, 0], [0, 15.1, 0], [0, 0, 15.3]], "electronic_permittivity_tensor": [[12.4, 0, 0], [0, 12.4, 0], [0, 0, 12.6]], "born_charges_e": [{"site": "In", "mean": 2.47, "tensor": [[2.51, 0, 0], [0, 2.48, -0.07], [0, 0.03, 2.43]]}, {"site": "Sb", "mean": -1.93, "tensor": [[-2.05, -0.05, 0], [0.05, -2.05, 0], [0, 0, -1.69]]}, {"site": "P", "mean": -3.02, "tensor": [[-2.95, -0.04, 0], [0.04, -2.95, 0], [0, 0, -3.17]]}], "infrared_active_frequencies_cm-1": [48, 69, 77, 165, 177, 181, 288, 307, 315], "permittivity_that_each_adds": [0.01, 0.03, 0.04, 0.26, 0.32, 0.41, 0.74, 0.55, 0.35], "other_optical_frequencies_cm-1": [74, 144, 144, 166, 168, 312], "highest_polar_longitudinal_frequency_cm-1": 327}, "structure": {"cell": {"a": 6.208, "c": 12.323}, "sites": [["In", "8d", 0.2835, 0.25, 0.125], ["Sb", "4a", 0, 0, 0], ["P", "4b", 0, 0, 0.5]], "relaxed_in": "r²SCAN+rVV10", "starting_structure": "a calculated one from the Alexandria database"}, "ground_state": {"method": "r²SCAN+rVV10", "program": "dft", "energy_above_hull_meV_per_atom": 22, "magnetic_order": "none"}, "notes_on_the_results": {"notes": ["The least direct gap is only 0.48 eV in r²SCAN, whose gaps are usually too narrow, so the electronic permittivity and the figures that follow from it may be too large. In our tests r²SCAN's ε∞ was 7% above measurement in GaAs, but 29% in Cu₂O, whose band edge has d states.", "Of the 2.72 that the ions add to the mean permittivity, 0.74 comes from the vibration at 288 cm⁻¹ (kinetic energy 90% P), 0.55 from that at 307 cm⁻¹ (83% P and 16% In) and 0.41 from that at 181 cm⁻¹ (60% Sb and 40% In). The lowest vibration that adds 0.1 or more is at 165 cm⁻¹ (67% Sb and 29% In), and adds 0.26. The polar vibrations' mean frequency, weighted by what each adds and taken over inverse squares, is 228 cm⁻¹. That leaves out those under 165 cm⁻¹, which together add only 0.08.", "The lowest optical vibration's kinetic energy is 64% In and 34% Sb, and the highest one's 86% P and 14% In.", "The remaining notes are on the crystal's structure and ground state.", "In r²SCAN+rVV10, a gap as narrow as this crystal's is often half the real one, or less."]}, "run_times": {"this_property": ["r²SCAN+rVV10 finite-difference Γ-point phonons with their ground state (8 atoms, 144 k-points): 49 s on 16 vCPUs (AMD EPYC).", "r²SCAN DFPT permittivity and Born charges with their ground state (8 atoms, 144 k-points, further k-points of its own for the field's response): 2.1 min on 4 vCPUs (AMD EPYC 9R45).", "Together these used 22 vCPU-minutes."]}}